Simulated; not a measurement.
{"formula": "C2HK5N4", "space_group": "P4/ncc", "property": "Bader charges", "method": {"name": "r²SCAN+rVV10, with Bader's analysis of the density", "program": "our DFT code", "known_error": "In our tests on over 100 crystals, our DFT code's and VASP's mean charges of an element differed by 0.01 e in the median, and by about 0.3 e at most, in perchlorates, where our DFT code's match a calculation with all the electrons."}, "notes": ["A Bader charge is not an oxidation state: in a salt it's usually smaller, and in an alloy it also counts how the atoms share the space.", "Our own script averages the atoms' charges, and gives any maximum of the density on a bond between two like atoms of a non-metal or metalloid to those atoms.", "The remaining notes are on the crystal's structure and ground state.", "The gap in r²SCAN+rVV10 is typically 20 to 30% too narrow, by our tests."], "values": {"mean_charges_e": {"K": 0.82, "C": 1.55, "N": -1.61, "H": -0.76}, "mean_basin_volumes_Å3": {"K": 20.7, "C": 6.8, "N": 21.0, "H": 18.9}}, "structure": {"origin_choice": 2, "cell": {"a": 8.982, "c": 10.915}, "sites": [["K", "4c", 0.25, 0.25, 0.1509], ["K", "16g", 0.0442, 0.6453, 0.1019], ["C", "8f", 0.1037, 0.8963, 0.25], ["N", "16g", 0.0551, 0.6532, 0.8478], ["H", "4c", 0.25, 0.25, 0.4023]], "relaxed_in": "r²SCAN+rVV10", "starting_structure": "a measured one from the Crystallography Open Database"}, "ground_state": {"method": "r²SCAN+rVV10", "program": "our DFT code", "energy_above_hull_meV_per_atom": 0, "magnetic_order": "none"}, "run_times": {"this_property": ["Our DFT code, r²SCAN+rVV10 single point with Bader charges (48 atoms, 54 k-points): 25 s on 16 vCPUs (AMD EPYC)."]}}